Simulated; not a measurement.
{"formula": "Ge3N4", "space_group": "Fd-3m", "property": "point defect", "of": {"defect": "C on N's site"}, "method": {"name": "HSE06 supercell at one k-point, with the atoms held where r²SCAN left them after a search in PBEsol, and corrected for its size", "program": "VASP 6.6.1, with our DFT code for the band gap and the permittivities, and pydefect 0.10.1 for the correction", "known_error": "Only two deep acceptors' levels were checked, which were 0.06 and 0.13 eV deeper than measured."}, "notes": ["Charges from +3 to −1 were calculated, in a supercell of 84 atoms whose images lie 10.1 Å apart. There, at one mean-value k-point, away from Γ, VASP relaxed twelve defect structures with PBEsol, and then, with r²SCAN, the best at each charge that the defect held. A relaxation stops, often at its first step in the second functional, once it is predicted to gain under 4 meV more in the first or 8 meV in the second, and that gain is counted. One that runs out of steps may have up to 50 meV left. The size correction (after Kumagai and Oba) uses a static permittivity of 14.8.", "Each charge's spin was chosen in PBEsol, at a k-point that splits degenerate levels, so a higher one may be the true one. Only the nearest neighbours are listed, so longer bonds may be left out.", "The remaining notes are on the crystal's structure and ground state.", "The gap in r²SCAN is typically 20 to 30% too narrow, by our tests."], "caution": "Some of these results are doubtful; see the notes after them.", "structure": {"origin_choice": 2, "cell": {"a": 8.215}, "sites": [["Ge", "8a", 0.125, 0.125, 0.125], ["Ge", "16d", 0.5, 0.5, 0.5], ["N", "32e", 0.2581, 0.2581, 0.2581]], "relaxed_in": "r²SCAN", "starting_structure": "a calculated one from the Materials Project"}, "values": {"host_band_gap_eV": 3.44, "stable_charges": [1, 0, -1], "transition_levels": [{"charges": "+1/0", "above_valence_band_eV": 0.77, "below_conduction_band_eV": 2.67}, {"charges": "0/-1", "above_valence_band_eV": 1.12, "below_conduction_band_eV": 2.32}]}, "ground_state": {"method": "r²SCAN", "program": "our DFT code", "energy_above_hull_meV_per_atom": 108, "magnetic_order": "none"}, "notes_on_the_results": {"notes": ["VASP then ran HSE06 on five of the defect's structures and on the perfect cell, with the atoms held. Those are the states that were stable in r²SCAN or might become so, and the hybrid hasn't tested any other charge. The valence-band top is the perfect cell's highest level, moved by r²SCAN's step from its k-point to the true top, and the gap of 3.4 eV is HSE06's by our DFT code.", "As the Fermi level rises through the gap, the defect's charge goes from +1 to 0, then −1. (+1/0) lies 0.77 eV above the valence-band top and 2.67 eV below the conduction-band bottom. (0/−1) lies 1.12 eV above the valence-band top and 2.32 eV below the conduction-band bottom.", "Counting from the valence-band top, the study from r²SCAN's energies, in the same gap, has (+1/0) at 0.93 eV; (0/−1) at 1.31 eV.", "At a charge of −1, it has 4 Ge at 1.89 to 1.95 Å, where N had 4 Ge at 1.89 to 1.99 Å. At a charge of 0, with one unpaired electron and 39% of the atoms' spin on one C, it has 4 Ge at 1.92 to 2.04 Å, where N had 4 Ge at 1.89 to 1.99 Å. At a charge of +1, with two unpaired electrons and 42% of the atoms' spin on one C, it has 4 Ge at 1.93 to 2.09 Å, where N had 4 Ge at 1.89 to 1.99 Å.", "HSE06 often makes so wide a gap too narrow, by a few tenths of an eV or, in the widest, by over 2 eV, so levels may lie further from one edge or both than is given, and one just inside the true gap may be missed.", "The remaining notes are on the crystal's structure and ground state.", "The crystal lies 108 meV per atom above another structure of this formula, one from the Materials Project in space group P31c."]}, "run_times": {"this_property": ["Our DFT code, r²SCAN single point (14 atoms, 4×4×4 k-mesh): 5 s on 4 vCPUs (AMD EPYC).", "Our DFT code, HSE06 single point with band energies (14 atoms, 4×4×4 k-mesh, bands at 1 k-point): 16 s on 16 vCPUs (AMD EPYC).", "Our DFT code, r²SCAN single point with band energies (14 atoms, 5×5×5 k-mesh, bands at 4 k-points): 6 s on 4 vCPUs (AMD EPYC).", "Our DFT code, r²SCAN DFPT Γ-point phonons, permittivity and Born charges with their ground state (14 atoms, 5×5×5 k-mesh, further k-points of its own for the field's response): 42 s on 4 vCPUs (AMD EPYC 9R45).", "pydefect, finite-size charge corrections, 25 runs: 1 to 4 s each on 4 vCPUs, summing to 57 s.", "Its runs, timed or not, include those on the perfect crystal, and the semilocal search for the defect's structures."]}}